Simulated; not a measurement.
{"formula": "Ag6SiO4(SeO4)", "space_group": "I4_1/amd", "property": "point defect", "of": {"defect": "P on Si's site"}, "method": {"name": "HSE06 supercell at one k-point, with the atoms held where r²SCAN left them after a search in PBEsol, and corrected for its size", "program": "VASP 6.6.1, with our DFT code for the band gap and the permittivities, and pydefect 0.10.1 for the correction", "known_error": "Twenty donors' levels were 0.13 eV from measured ones on average, but the eight deeper than 0.1 eV were 0.3 off and the worst 1.2; those tests had no host whose gap r²SCAN closes."}, "notes": ["Only the nearest neighbours are listed, so longer bonds may be left out.", "The remaining notes are on the crystal's structure and ground state.", "r²SCAN puts Cu's and Ag's filled d levels too high, so such a compound's gap is typically 0.8 to 1.5 eV too narrow, and can close."], "caution": "Some of these results are doubtful; see the notes after them.", "structure": {"origin_choice": 2, "cell": {"a": 7.024, "c": 18.122}, "sites": [["Ag", "8e", 0, 0.25, 0.111], ["Ag", "16f", 0.2022, 0, 0], ["Si", "4a", 0, 0.75, 0.125], ["Se", "4b", 0, 0.25, 0.375], ["O", "16h", 0, 0.057, 0.4268], ["O", "16h", 0, 0.0577, 0.8231]], "relaxed_in": "r²SCAN", "starting_structure": "a guess, made by putting other elements into another crystal's structure, and relaxing or resizing it with learned potentials"}, "values": {"host_band_gap_eV": 0.81, "stable_charges": [1, 0], "further_charges_may_be_stable": true, "transition_levels": [{"charges": "+1/0", "above_valence_band_eV": null, "below_conduction_band_eV": null}]}, "ground_state": {"method": "r²SCAN", "program": "our DFT code", "energy_above_hull_meV_per_atom": 0, "magnetic_order": "none"}, "notes_on_the_results": {"notes": ["Charges from +1 to −1 were calculated, in a supercell of 64 atoms whose images lie 9.9 Å apart. There, at one mean-value k-point, away from Γ, VASP relaxed nine defect structures with PBEsol, and then, with r²SCAN, the best at each charge that the defect held. A relaxation stops, often at its first step in the second functional, once it is predicted to gain under 4 meV more in the first or 8 meV in the second, and that gain is counted. One that runs out of steps may have up to 50 meV left. The size correction (after Kumagai and Oba) uses a static permittivity of 8.2 to 9.0 by axis, from our DFT code's perturbation theory with r²SCAN. That functional gives this crystal next to no gap, so the permittivity is a rough one, from a coarse k-mesh that avoids the points of high symmetry.", "VASP then ran HSE06 on two of the defect's structures and on the perfect cell, with the atoms held. Those are the states that were stable in r²SCAN or might become so, and the hybrid hasn't tested any other charge. The valence-band top is the perfect cell's highest level, moved by r²SCAN's step from its k-point to the true top, and the gap of 0.8 eV is HSE06's by our DFT code.", "As the Fermi level rises through the gap, the defect's charge goes from +1 to 0. (+1/0) isn't settled: at a charge of 0, not every starting structure settled in the search for a distortion that traps its electron. It isn't known whether the defect can turn negative.", "Counting from the valence-band top, the study from r²SCAN's energies, in the same gap, has (+1/0) not settled.", "At a charge of +1, it has 4 O at 1.56 Å, where Si had 4 O at 1.65 Å.", "In HSE06 some of the charge is in a band at a charge of 0, so that state is left out.", "At a charge of −1 the extra electrons spread widely from each of the search's usual starting structures that settled in PBEsol, whose conduction band lies too low. So three distorted starting structures were relaxed again at a k-point where that band lies 0.59 eV higher. None gave a settled structure with those electrons localised in the gap. A DX centre isn't ruled out.", "These further numbers aren't settled. A state at a charge of 0 isn't counted, since some of the charge is in a band. If it is counted, then by HSE06's own states, at +1 and 0, (+1/0) lies 0.11 eV inside the conduction band. The energy of so spread an electron depends on the cell. At its one k-point, the perfect crystal's lowest empty level lies 0.51 eV above the conduction-band bottom, and the electron gains up to 0.15 eV by exchange with itself.", "In r²SCAN the crystal's bands meet or nearly do, so its step to the valence-band top is rough."]}, "run_times": {"this_property": ["Our DFT code, r²SCAN single point (32 atoms, 32 k-points): 19 s on 4 vCPUs (AMD EPYC).", "Our DFT code, HSE06 single point, 2 runs (32 atoms, 32 k-points): 2.8 to 3.0 min each on 16 vCPUs (AMD EPYC).", "Our DFT code, HSE06 single point with band energies (32 atoms, 32 k-points, bands at 3 k-points): 2.7 min on 32 vCPUs (AMD EPYC).", "Our DFT code, r²SCAN single point with band energies (32 atoms, 75 k-points, bands at 4 k-points): 11 s on 16 vCPUs (AMD EPYC).", "Our DFT code, r²SCAN DFPT permittivity and Born charges with their ground state (32 atoms, 3×3×3 k-mesh): 12 min on 16 vCPUs (AMD EPYC).", "Our DFT code, r²SCAN DFPT Γ-point phonons with their ground state (32 atoms, 3×3×3 k-mesh): 43 min on 16 vCPUs (AMD EPYC).", "pydefect, finite-size charge corrections, 9 runs: 2 to 3 s each on 4 vCPUs (AMD EPYC), summing to 22 s.", "Its runs, timed or not, include those on the perfect crystal, and the semilocal search for the defect's structures."]}}